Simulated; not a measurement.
{"formula": "Ni2(O3)(SO4)", "space_group": "Pmn2_1", "property": "electric field gradients and quadrupole couplings", "method": {"name": "r²SCAN+U (U = 2.4 eV on Ni)", "program": "our DFT code", "known_error": "In our tests on 74 crystals, none a known magnet or with a U, 83 quadrupole couplings lay typically 10% from the measured ones, but small ones can be far off, and in four salts with nearly degenerate d orbitals Fe's Mössbauer splittings were mostly 1.6 to 3 times too large."}, "notes": ["The gradients are for atoms at rest. Vzz is the tensor's principal value of largest size. A coupling is the size of eQVzz/h, for the isotope's tabulated quadrupole moment Q (Stone, IAEA, INDC(NDS)-0833, 2021). A site's number counts its element's sites in the structure's order.", "The gradient at Ni is less sure than the known error says. In our repeats of gradients over 0.3 × 10²¹ V/m² that passed our other checks, our DFT code's and VASP's sizes differed by over a quarter at 17 of 48 sites of Ni and 12 of 44 of Ir, against 4% of all others.", "The gradients are those of the magnetic state, whose order, uneven filling of the orbitals or slight distortion can give a site a gradient or an asymmetry that the structure's symmetry forbids. Where it makes a site's atoms differ, the largest is given. An NQR line leaves out the hyperfine field of that order, which would split it.", "The remaining notes are on the crystal's structure and ground state.", "In our tests on oxides of divalent Mn or Ni, the gap in r²SCAN with a U was mostly too narrow, by up to 1.8 eV.", "r²SCAN+U can choose the wrong magnetic order, or give one to a crystal that really has none."], "structure": {"cell": {"a": 8.008, "b": 6.266, "c": 4.122}, "sites": [["Ni", "4b", 0.1944, 0.1721, 0], ["S", "2a", 0, 0.5928, 0.1722], ["O", "2a", 0, 0.0022, 0.4001], ["O", "2a", 0, 0.3707, 1.0143], ["O", "2a", 0, 0.7576, 0.9254], ["O", "4b", 0.1526, 0.596, 0.3716], ["O", "4b", 0.1546, 0.1009, 0.5102]], "relaxed_in": "r²SCAN+U (U = 2.4 eV on Ni)", "starting_structure": "a calculated one from the Open Quantum Materials Database"}, "values": {"sites": {"Ni": {"Vzz_1e21_V_per_m2": -4.55, "asymmetry": 0.49, "isotope": "61Ni", "quadrupole_coupling_size_MHz": 17.8, "highest_NQR_line_MHz": 9.27}, "S": {"Vzz_1e21_V_per_m2": 3.13, "asymmetry": 0.56, "isotope": "33S", "quadrupole_coupling_size_MHz": 5.25, "highest_NQR_line_MHz": 2.76}, "O1": {"Vzz_1e21_V_per_m2": -33.5, "asymmetry": 0.54, "Vzz_axis": "at 88° to its shortest bond (to O)", "isotope": "17O", "quadrupole_coupling_size_MHz": 20.8, "highest_NQR_line_MHz": 5.92}, "O2": {"Vzz_1e21_V_per_m2": 14.9, "asymmetry": 0.52, "Vzz_axis": "towards a neighbouring S", "isotope": "17O", "quadrupole_coupling_size_MHz": 9.25, "highest_NQR_line_MHz": 2.65}, "O3": {"Vzz_1e21_V_per_m2": 12.9, "asymmetry": 0.0, "Vzz_axis": "towards a neighbouring S", "isotope": "17O", "quadrupole_coupling_size_MHz": 8.0, "highest_NQR_line_MHz": 2.4}, "O4": {"Vzz_1e21_V_per_m2": 14.4, "asymmetry": 0.31, "Vzz_axis": "towards a neighbouring S", "isotope": "17O", "quadrupole_coupling_size_MHz": 8.88, "highest_NQR_line_MHz": 2.62}, "O5": {"Vzz_1e21_V_per_m2": 27.7, "asymmetry": 0.19, "Vzz_axis": "towards a neighbouring O", "isotope": "17O", "quadrupole_coupling_size_MHz": 17.1, "highest_NQR_line_MHz": 5.1}}}, "ground_state": {"method": "r²SCAN+U", "program": "our DFT code", "energy_above_hull_meV_per_atom": 243, "magnetic_order": "antiferromagnetic"}, "notes_on_the_results": {"notes": ["By Löwdin's projections, O1's p orbital along the axis of Vzz holds 1.93 electrons, and the two across it 1.16 each on average; O2's p orbital along the axis of Vzz holds 1.47 electrons, and the two across it 1.82 each on average; O5's p orbital along the axis of Vzz holds 1.06 electrons, and the two across it 1.83 each on average. These counts move charge from anions to cations, so they compare only between sites with like neighbours, and to about 0.03 electron. In our tests such counts followed large changes of a gradient, but not always those of about 10%."]}, "run_times": {"this_property": ["Our DFT code, r²SCAN+U single point with electric field gradients (40 atoms, 90 k-points, spin-polarised): 82 s on 16 vCPUs (AMD EPYC).", "Our DFT code, r²SCAN+U single point (40 atoms, 90 k-points, spin-polarised): 1.7 min on 16 vCPUs (AMD EPYC).", "Together these used 50 vCPU-minutes."]}}